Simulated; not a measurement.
{"formula": "Fe3O3(PO4)", "space_group": "R3m", "property": "lattice thermal conductivity", "of": {"temperature_K": 600}, "method": {"name": "the phonons' Boltzmann equation with three-phonon, four-phonon and isotope scattering but none by spins, and wave-like tunnelling between branches, on forces from r²SCAN+U", "program": "The DFT code, phono3py 4.13 and FourPhonon 1.3, with our own scripts for the force constants", "known_error": "In our test of r²SCAN near 300 K on 7 crystals with such strongly damped phonons, it was typically a factor of 1.4 from the measured value, and mostly too low. None of those was a metal or a magnet, or held hydrogen."}, "notes": ["The conductivity is a mean over directions, for the perfect lattice as it is at 0 K, whether or not that survives to this temperature.", "The force constants were fitted to the forces in 64 randomly displaced supercells, with Born charges found by perturbation theory with PBEsol+U, on the crystal as relaxed in that, with a U of 3.5 eV on Fe.", "The forces are those of the antiferromagnetic state that was calculated, at 0 K. Heat that the spins carry is left out, and so is their scattering of phonons. That scattering would lower the lattice's part, above all where the spins are disordered. In our test at 300 K, MnF₂, MnO and MnTe, and NiO and Fe₂O₃ with a U, came out at 0.7 to 1.4 times their measured conductivities, but Cr₂O₃ at 3.4 times.", "The strongest bonds set the cubic forces' share, which says little of a loosely held atom.", "The carriers' medians are weighted by the heat that each mode carries, and that of the free path needn't be the product of the other two. These medians follow whichever modes still carry the heat, so more scattering can raise them.", "Branches are counted from the lowest at each wavevector.", "The phonons' mesh has 1,029 wavevectors, and a listed mode's share of the heat is that of all its equivalent wavevectors together. The modes nearest Γ also stand for the longer waves that the mesh misses, so their shares, and those of the lowest frequencies, depend on the mesh. The four-phonon rates are sampled at random, so the lifetime and share of a mode that is scattered mostly that way can be far off.", "Tunnelling between branches is in the conductivity, and is left out of the shares of the heat and of the medians.", "The grains' walls are taken to scatter every phonon.", "An element's sites are numbered in the order in which the structure lists them.", "The heat capacity and the diffusivity too are the vibrations' alone.", "Wavevectors q are in the reciprocal axes of the conventional cell.", "The remaining notes are on the crystal's structure and ground state.", "In our tests on oxides, the gap in r²SCAN with a U missed measured ones by 0.5 eV on average, and was about as often too wide as too narrow.", "r²SCAN+U can choose the wrong magnetic order, or give one to a crystal that really has none."], "caution": "Some of these results are doubtful; see the notes after them.", "structure": {"cell": {"a": 8.03, "c": 6.871}, "sites": [["Fe", "9b", 0.1298, 0.8702, 0], ["P", "3a", 0, 0, 0.5922], ["O", "3a", 0, 0, 0.8223], ["O", "9b", 0.2066, 0.7934, 0.7745], ["O", "9b", 0.2283, 0.7717, 0.1966]], "relaxed_in": "r²SCAN+U (U = 2.5 eV on Fe)", "starting_structure": "a measured one from the Crystallography Open Database"}, "values": {"conductivity_W_per_m_K": 2.1, "conductivity_by_axis_W_per_m_K": {"a": 2.1, "b": 2.1, "c": 2.2}, "isotopically_pure_conductivity_W_per_m_K": 2.1, "conductivity_in_100_nm_grains_W_per_m_K": 1.9, "frequency_below_which_heat_is_carried_in_100_nm_grains_cm-1": {"50%": 81, "90%": 293}, "percent_of_heat_by_the_lowest_three_branches_in_100_nm_grains": 57, "lattice_thermal_diffusivity_mm2_per_s": 0.67, "isochoric_heat_capacity_MJ_per_m3_K": 3.18, "heat_carriers": {"median_free_path_nm": 6.1, "median_speed_km_per_s": 3.2, "median_lifetime_ps": 1.9, "percent_of_heat_capacity_that_carries_half_the_heat": 1.1}, "frequency_below_which_heat_is_carried_cm-1": {"50%": 76, "90%": 262}, "percent_of_heat_by_frequency_cm-1": {"0 to 50": 23, "50 to 100": 44, "100 to 150": 11, "150 to 200": 7, "200 to 250": 4, "250 to 300": 2, "300 to 350": 3, "350 to 400": 2, "over 400": 4}, "percent_of_heat_by_branch": {"1": 25, "2": 31, "3": 4, "4": 15, "5": 2, "6": 3, "7 to 33": 21}, "modes_that_carry_the_most_heat": [{"branch": 1, "at": "q = (1/7, 0, 1/7)", "equivalent_wavevectors": 6, "frequency_cm-1": 34, "speed_km_per_s": 3.4, "lifetime_ps": 16, "percent_of_heat": 3.7}, {"branch": 4, "at": "q = (0, 0, 1/7)", "equivalent_wavevectors": 2, "frequency_cm-1": 56, "speed_km_per_s": 8.0, "lifetime_ps": 6.5, "percent_of_heat": 3.5}, {"branch": 1, "at": "q = (1/7, 0, 0)", "equivalent_wavevectors": 6, "frequency_cm-1": 21, "speed_km_per_s": 2.9, "lifetime_ps": 15, "percent_of_heat": 2.9}, {"branch": 2, "at": "q = (1/7, 0, 0)", "equivalent_wavevectors": 6, "frequency_cm-1": 27, "speed_km_per_s": 4.1, "lifetime_ps": 7.5, "percent_of_heat": 2.9}, {"branch": 4, "at": "q = (1/7, 0, 1/7)", "equivalent_wavevectors": 6, "frequency_cm-1": 73, "speed_km_per_s": 7.2, "lifetime_ps": 2.7, "percent_of_heat": 2.8}, {"branch": 4, "at": "q = (0, 1/7, 1/7)", "equivalent_wavevectors": 6, "frequency_cm-1": 76, "speed_km_per_s": 7.2, "lifetime_ps": 2.7, "percent_of_heat": 2.8}, {"branch": 1, "at": "q = (1/7, 1/7, 0)", "equivalent_wavevectors": 6, "frequency_cm-1": 39, "speed_km_per_s": 3.2, "lifetime_ps": 12, "percent_of_heat": 2.1}, {"branch": 1, "at": "q = (1/7, 1/7, 1/7)", "equivalent_wavevectors": 12, "frequency_cm-1": 47, "speed_km_per_s": 3.4, "lifetime_ps": 5.2, "percent_of_heat": 2.0}], "heat_capacity_weighted_anharmonic_linewidth_percent_of_frequency": 7.2, "that_linewidth_without_four_phonon_scattering_percent": 3.8, "cubic_forces_at_classical_thermal_displacements_percent_of_harmonic": 21, "four_phonon_percent_of_heat_carrying_phonons_scattering": 38, "tunnelling_percent_of_conductivity": 31}, "ground_state": {"method": "r²SCAN+U", "program": "dft", "energy_above_hull_meV_per_atom": 6, "magnetic_order": "antiferromagnetic"}, "notes_on_the_results": {"notes": ["The conductivity would be 80% higher without four-phonon scattering, and 1% higher in the relaxation-time approximation. The rise without four-phonon scattering is more than those collisions' share suggests, partly since it rests on modes with little other scattering, which are sampled coarsely.", "Our own correction for the longest sound waves, which phono3py's mesh samples poorly, gives 8% of the conductivity.", "Tunnelling isn't calculated again for the mean values without four-phonon scattering, with one isotope of each element and in grains, but is held at 0.66 W/(m K).", "By the fitted force constants, the lowest optical mode at Γ is 44 cm⁻¹, moving the atoms mostly perpendicular to c, with 81% of its kinetic energy on O (71% on O3) and 19% on Fe; and the lowest mode of the waves that double the cell, at q = (1/2, 0, 1/2), is 63 cm⁻¹, moving the atoms mostly perpendicular to c, with 72% of its kinetic energy on O (62% on O3), 15% on Fe and 13% on P.", "At 600 K its phonons are strongly damped. Heat then also shifts their frequencies, which is left out, and can change the value by a third or more.", "A separate calculation of its harmonic spectrum, by frozen waves, found no imaginary mode at its own wavevectors."]}, "run_times": {"this_property": ["Drawing of randomly displaced supercells: 2 s on 4 vCPUs (AMD EPYC).", "r²SCAN+U single point, 68 runs (spin-polarised): from 13 s (66 atoms, 4 k-points) to 96 s (110 atoms, 4 k-points) on 16 vCPUs, summing to 34 min.", "PBEsol+U single point, 2 runs (22 atoms, spin-polarised): 15 s (50 k-points) and 26 s (175 k-points) on 4 vCPUs (AMD EPYC).", "PBEsol+U relaxation (22 atoms, 50 k-points, spin-polarised, 6 steps): 10 s on 16 vCPUs (AMD EPYC).", "PBEsol+U single point with band energies, 2 runs (22 atoms, 175 k-points, spin-polarised): 14 s (bands at 20 k-points) and 25 s (bands at 50 k-points) on 16 vCPUs (AMD EPYC).", "PBEsol+U DFPT permittivity and Born charges with their ground state (22 atoms, 4×4×4 k-mesh, 4×4×4 k-mesh for the field's response in a reduced basis, spin-polarised): 2.6 min on 16 vCPUs (AMD EPYC).", "phono3py and FourPhonon, phonon Boltzmann transport with three-phonon scattering and randomly sampled four-phonon processes, after a fit of force constants to given forces (11 atoms, 1,029 three-phonon q-points): 4.3 min on 16 vCPUs (Intel Xeon).", "Together these used 11 vCPU-hours."]}}